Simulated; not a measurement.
{"formula": "HfCuGe", "space_group": "Pnma", "property": "surface energy and work function", "of": {"face": "(0 0 1)", "termination": "Cu, with Ge at 0.18 Å beneath it as cut"}, "method": {"name": "r²SCAN on a slab", "program": "dft", "known_error": "In our r²SCAN tests, work functions were 0.2 eV too low on average and up to 0.7 (37 faces of 16 crystals), and five elements' mean surface energies within 21% of measurement; compounds' are untested."}, "notes": ["The surface stress is rough: in our test on one face of a metal, it went from 0.8 to 1.9 N/m with the mesh and the thickness.", "The slab is bare and stoichiometric. A learned potential (PET-OMat) chose its cut and starting positions, from which r²SCAN relaxed it. A reconstruction may have been missed, and no other thickness was tried.", "The values leave out spin–orbit coupling.", "The remaining notes are on the crystal's structure and ground state.", "A real form can lie above another if it is made at high pressure or temperature. DFT can also misrank two forms, as r²SCAN puts rutile above anatase, and hcp Co above bcc."], "caution": "The crystal's structure or ground state is in some doubt; see the notes after the results.", "values": {"surface_energy_J_per_m2": 1.77, "work_function_eV": 4.54, "tensile_surface_stress_averaged_over_directions_N_per_m": 2.0, "outer_atoms_move_out_from_slab_middle_A": {"Cu": -0.06}}, "structure": {"cell": {"a": 6.477, "b": 3.944, "c": 7.374}, "sites": [["Hf", "4c", 0.0113, 0.25, 0.1928], ["Cu", "4c", 0.1697, 0.25, 0.5776], ["Ge", "4c", 0.2776, 0.25, 0.8977]], "relaxed_in": "r²SCAN", "starting_structure": "a calculated one from the Materials Project", "slab": {"atoms": 24, "thickness_A": 14.7, "surface_cell": {"a": 3.94, "b": 6.48, "gamma": 90.0}}}, "ground_state": {"method": "r²SCAN", "program": "dft", "energy_above_hull_meV_per_atom": 16, "magnetic_order": "none"}, "notes_on_the_results": {"notes": ["The cut breaks 15.7 Cu–Ge (2.40 Å), 15.7 Hf–Cu (2.98 to 3.02 Å), 7.8 Hf–Ge (2.78 Å) and 7.8 Hf–Hf (3.46 Å) bonds per nm², for the two new faces together.", "The remaining notes are on the crystal's structure and ground state.", "The crystal lies 16 meV per atom above another structure of this formula, one from the Materials Project in space group I4/mmm."]}, "run_times": {"this_property": ["The learned potential PET-OMat, first guess at the structure, which DFT may not use (12 atoms): 7 s on 4 vCPUs (AMD EPYC).", "The learned potential PET-OMat, screening and relaxations of candidate slabs, 3 runs (at most 112 atoms): from 46 s (1 face) to 2.3 min (13 faces) on 16 vCPUs, summing to 3.9 min.", "r²SCAN relaxation in a fixed cell (60 atoms, 20 k-points, cell with vacuum, 5 steps): 6 s on one H100 GPU.", "r²SCAN single point, 2 runs: 25 s (12 atoms, 1,134 k-points) and 2.4 min (60 atoms, 48 k-points, cell with vacuum) on 16 vCPUs (Intel Xeon).", "r²SCAN single point (12 atoms, 1,248 k-points): 2.8 min on 4 vCPUs (Intel Xeon 6975P-C).", "r²SCAN relaxation in a fixed cell (24 atoms, 60 k-points, cell with vacuum, 5 steps): 56 s on 4 vCPUs (AMD EPYC 9R45).", "r²SCAN relaxation in a fixed cell, 3 runs (cell with vacuum): from 58 s (24 atoms, 50 k-points, 5 steps) to 7.8 min (48 atoms, 30 k-points, 6 steps) on 16 vCPUs (Intel Xeon), summing to 10 min.", "r²SCAN single point (24 atoms, 126 k-points, cell with vacuum): 2.0 min on 4 vCPUs (Intel Xeon 6975P-C).", "r²SCAN single point, 5 runs: from 30 s (24 atoms, 112 k-points, cell with vacuum) to 4.3 min (48 atoms, 56 k-points, cell with vacuum) on 16 vCPUs, summing to 10 min.", "Together these used 7.7 vCPU-hours and 6 s of an H100.", "These runs were for 5 cuts of its faces together."]}}